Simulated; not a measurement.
{"formula": "K6Yb3P5S20", "space_group": "C2/c", "property": "a calculation that gave no result", "of": "relaxed structure and ground state", "method": {"name": "BLYP", "program": "dft", "in_general": "The crystal is relaxed with density functional theory in a plane-wave PAW code, using BLYP, a GGA functional, with spin. DFT starts from a learned potential's guess (PET-MAD or PET-OMat) where that lies near the starting structure, and from the starting structure too where the guess goes far. A few collinear magnetic orders are tried wherever a moment survives, and the relaxation keeps the starting symmetry unless such an order lowers it. All this is at 0 K, for perfectly ordered crystals, without zero-point energy, spin–orbit coupling, a Hubbard U or long-range dispersion forces."}, "notes": ["Its times may leave out other runs that it had begun."], "structure": {"relaxed_in": null, "starting_structure": "a measured one from the Crystallography Open Database", "before_relaxation": {"space_group": "C2/c", "cell": {"a": 27.12, "b": 12.551, "c": 25.193, "beta": 118.94}, "sites": [["K", "8f", 0.0308, 0.1786, 0.0217], ["K", "8f", 0.0686, 0.2107, 0.2303], ["K", "8f", 0.0722, 0.2054, 0.732], ["K", "8f", 0.1682, 0.3326, 0.577], ["K", "8f", 0.1779, 0.4018, 0.3624], ["K", "8f", 0.2178, 0.2899, 0.0736], ["Yb", "8f", 0.0141, 0.4903, 0.8775], ["Yb", "8f", 0.125, 0.0062, 0.4374], ["Yb", "8f", 0.2327, 0.0302, 0.2434], ["P", "8f", 0.0674, 0.2624, 0.4078], ["P", "8f", 0.0831, 0.2621, 0.9056], ["P", "8f", 0.1267, 0.4623, 0.69], ["P", "8f", 0.1697, 0.0006, 0.5947], ["P", "8f", 0.1773, 0.0278, 0.3362], ["S", "8f", 0.021, 0.1267, 0.3848], ["S", "8f", 0.0341, 0.1338, 0.8969], ["S", "8f", 0.0454, 0.356, 0.4604], ["S", "8f", 0.0503, 0.3509, 0.332], ["S", "8f", 0.0505, 0.3483, 0.8263], ["S", "8f", 0.0679, 0.3733, 0.6204], ["S", "8f", 0.0821, 0.4445, 0.2177], ["S", "8f", 0.0863, 0.3658, 0.9706], ["S", "8f", 0.0935, 0.0479, 0.5278], ["S", "8f", 0.0951, 0.0302, 0.3158], ["S", "8f", 0.1503, 0.2248, 0.4515], ["S", "8f", 0.1599, 0.2024, 0.9277], ["S", "8f", 0.163, 0.1311, 0.1393], ["S", "8f", 0.1736, 0.4496, 0.1634], ["S", "8f", 0.1819, 0.3695, 0.7601], ["S", "8f", 0.1911, 0.1003, 0.7954], ["S", "8f", 0.1958, 0.1628, 0.3013], ["S", "8f", 0.2087, 0.1166, 0.6585], ["S", "8f", 0.2154, 0.0325, 0.0523], ["S", "8f", 0.2264, 0.0249, 0.4279]]}}, "notes_on_the_results": {"notes": ["It was stopped before it finished."]}, "run_times": {"this_calculation": ["The learned potential PET-MAD, first guess at the structure, which DFT may not use (136 atoms): 44 s on 4 vCPUs (AMD EPYC).", "BLYP single point, with its SCF unconverged, 58 runs (136 atoms, spin-polarised): from 8.1 min (3 k-points) to 4.6 h (12 k-points, light settings) on 16 vCPUs, summing to 108 h.", "BLYP single point, 24 runs (136 atoms, spin-polarised): from 36 min (24 k-points) to 4.9 h (12 k-points, light settings) on 32 vCPUs, summing to 55 h.", "BLYP single point, 11 runs (136 atoms, 12 k-points, light settings): from 6.6 min to 2.4 h (spin-polarised) on 16 vCPUs, summing to 11 h.", "BLYP relaxation (136 atoms, 9 k-points, spin-polarised, 7 steps): 2.1 h on 16 vCPUs (Intel Xeon).", "BLYP relaxation (136 atoms, 12 k-points, spin-polarised, 11 steps): 10 h on 32 vCPUs (AMD EPYC).", "BLYP relaxation, with its SCF unconverged (136 atoms, 12 k-points, spin-polarised): 68 min on 16 vCPUs (AMD EPYC).", "BLYP single point, out of memory, 33 runs (136 atoms, 12 k-points, spin-polarised, light settings): 1 to 4 s each on 32 vCPUs, summing to 49 s.", "Together these used 4029 vCPU-hours."]}}